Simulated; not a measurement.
{"formula": "Fe2RhPt4Cu", "space_group": "P4mm", "property": "magnetocrystalline anisotropy and orbital moments", "method": {"name": "r²SCAN with spin–orbit coupling, in the projected form, by second variation, summed by tetrahedra", "program": "dft", "known_error": "On 20 ferromagnetic metals in our tests, given their measured structures and orders, it had the measured easy direction for 16 and the anisotropy constant within a factor of two for 10, but another order can reverse its sign. r²SCAN has no unique form for spins that can tilt. On 60 random magnets with small cells, in the DFT code but with smearing, older PAW data and coarser k-meshes, the spin–orbit part in its multicollinear form, which we trust less, differed from the projected form's by a median of 21%, and had the other sign for 6. In the projected form, second variation came within 10% of self-consistent runs for 56 of the 58 of those that had both."}, "notes": ["The anisotropy field is 2K/M, the magnetic hardness is √(K/μ₀M²), and the bound on the energy product is for a coercivity as large as that field.", "With so heavy an element, second variation can be a third off a self-consistent result.", "The anisotropy is for 0 K, and includes the dipolar energy. We haven't tested the orbital moments against measurements.", "An element's sites are numbered as they come in the structure.", "The remaining notes are on the crystal's structure and ground state.", "r²SCAN puts the magnetic metals Cr, Fe and Co too low in energy beside many of their compounds, so one that has been made can seem unstable, most of all where that element is among its competing phases.", "The magnetic orders were compared without spin–orbit coupling, which is strong on Rh, and can change which is lowest.", "r²SCAN can give a metal moments that are too large, or that the real one lacks, and can choose the wrong order."], "structure": {"cell": {"a": 2.734, "c": 14.985}, "sites": [["Fe", "1a", 0, 0, 0], ["Fe", "1a", 0, 0, 0.249], ["Rh", "1a", 0, 0, 0.5067], ["Pt", "1b", 0.5, 0.5, 0.1246], ["Pt", "1b", 0.5, 0.5, 0.3722], ["Pt", "1b", 0.5, 0.5, 0.6357], ["Pt", "1b", 0.5, 0.5, 0.8788], ["Cu", "1a", 0, 0, 0.7563]], "relaxed_in": "r²SCAN", "starting_structure": "a calculated one, made by putting other elements into a structure from the Materials Project or the Crystallography Open Database and relaxing it with the learned potential PET-OMat"}, "values": {"anisotropy_constant_MJ_per_m3": 6.69, "anisotropy_energy_meV_per_magnetic_atom": 2.3, "easy_axis": "c", "direction_is_clear_of_the_k_point_error": true, "anisotropy_field_T": 18, "magnetic_hardness_parameter": 3.12, "bound_on_the_energy_product_kJ_per_m3": 172, "spin_magnetisation_T": 0.93, "orbital_moments_μB": {"spins along c": {"Fe1": 0.064, "Fe2": 0.071, "Rh": 0.064, "Pt1": 0.076, "Pt2": 0.087, "Pt3": 0.068, "Pt4": 0.05, "Cu": -0.004}, "spins along a": {"Fe1": 0.06, "Fe2": 0.069, "Rh": 0.044, "Pt1": 0.083, "Pt2": 0.1, "Pt3": 0.091, "Pt4": 0.07, "Cu": -0.013}}}, "ground_state": {"method": "r²SCAN", "program": "dft", "energy_above_hull_meV_per_atom": 67, "magnetic_order": "ferromagnetic"}, "notes_on_the_results": {"notes": ["Spin–orbit coupling is added to the collinear state by second variation. In r²SCAN the spin moments within atomic spheres are Fe1 3.32, Fe2 3.32, Rh 1.04, Pt1 0.41, Pt2 0.46, Pt3 0.35, Pt4 0.29, Cu 0.05 μB. The magnetic atoms are taken to be those of Fe1 and Fe2.", "The easy axis is c. Spins at right angles to it, along a, cost 2.34 meV per magnetic atom more, so K = 6.69 MJ/m³, to within about 0.14 from the k-points and how they are summed.", "In meV per magnetic atom, the energy along a less that along c is made of +2.44 from spin–orbit coupling in second variation with smearing, −0.01 from removing the smearing and −0.09 from the dipolar fields between the atoms (without a sample's shape). Half the change in each element's spin–orbit energy is Fe −0.46, Rh −0.39, Pt +2.99, Cu +0.04. That splits what two elements cause together equally between them, and would add up to the first part if second order were exact.", "Orbital moments are means over a site's atoms, projected on orthogonalised (Löwdin) atomic orbitals, in second variation, and positive where parallel to the atom's spin.", "The dipolar part is summed over the spin density of the run without spin–orbit coupling. It leaves out each atom's field on itself, taking an atom to be all the points that lie nearest to it.", "In its projected form, r²SCAN sees the spin density only along the direction that is being tested, so a tilt of the spins away from that direction has no exchange field.", "The finest k-mesh has 10,800 points. The directions' energies are summed on it by tetrahedra, which have no smearing but converge more slowly with the k-mesh. The density, the spin and orbital moments and the elements' shares have a Gaussian smearing of 0.1 eV. The PAW data and the cutoff, of 627 eV, are the defaults of the DFT code."]}, "run_times": {"this_property": ["r²SCAN single point (8 atoms, 400 k-points, spin-polarised): 32 s on 4 vCPUs (Intel Xeon).", "NumPy and SciPy, dipolar sum over the spin density: 3 s on 4 vCPUs (Intel Xeon).", "r²SCAN single point with force-theorem magnetic anisotropy, continued from the converged state, 2 runs (8 atoms, 400 k-points, spin-polarised): 4.3 min (3,200-point k-mesh for the non-self-consistent bands) and 11 min (10,800-point k-mesh for the non-self-consistent bands) on 4 vCPUs (Intel Xeon).", "Together these used 63 vCPU-minutes."]}}